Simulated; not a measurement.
{"material": "amorphous GeSiO₄ on 4H-SiC", "family": "amorphous insulators on GaN and silicon carbide", "design": {"channel": "4H-SiC", "host": "Ge", "guest": "Si", "share": 0.5, "nitrogen": 0}, "what": "one periodic stack of amorphous GeSiO₄ and 4H-SiC(0001), with two interfaces", "formula": "C120Ge18H24O84Si138", "method": "Quenched from the melt with the learned potential PET-MAD, and partly relaxed in r²SCAN with the channel's inner planes held. The barriers use this stack's line-up, HSE06 edges for the channel, and dielectric-dependent PBE0 edges for the vibrating glass. The channel is two mirrored halves, whose backs are capped with hydrogen and face each other across a gap.", "check_against_measurements": {"summary": "Barriers for holes were compared with 18 photoemission values from three groups, mostly of simple oxides on GaN. A change of insulator within one group's values was 0.63 eV off, against 1.03 eV for predicting no change, but among the metal oxides alone it was hardly better than predicting no change. Barriers for electrons failed the same check (1.6 eV off, no better than no change), and oxynitrides, the interface's own dipole and the other properties are unchecked.", "properties": {"barrier for holes": {"bar": "missed, with an error in a change of 0.63 eV, where 0.5 was allowed and predicting no change gives 1.03", "least_change_taken_as_resolved": "0.65 eV"}}, "failed": {"barrier for electrons": "an error in a change of 1.63 eV, against a bar of 0.50 and 1.60 for predicting no change"}}, "known_limit": "Against 12 measured cases on GaN and SiC, ten of this method's conduction edges were within about 0.8 eV, as often high as low. MgO's was about 3 eV too low, and that of an oxide of Al and Ti 1.5 eV too high. So a change in the barrier for electrons between insulators was no better than predicting none.", "caveats": ["By our own rule, a cell is partly crystallised if its cations' strongest Bragg peak is over half a perfect crystal's. Glassy ones have 0.15 to 0.4 of it, and some lie between.", "The hybrid's gaps of these glasses can miss those of real films by about 2 eV either way. Silica's is 9.9 eV against a measured 8.9 (Afanas'ev and Stesmans, 2000), and MgO's barriers on GaN are 2.3 eV for holes and 0.1 for electrons, against a measured 1.2 and 2.8 (Supardan and colleagues, 2019)."], "against_photoemission": "This very pair wasn't compared. In the check's SiO₂ on 4H-SiC, the insulator's conduction edge over the channel's valence edge is 0.13 eV above one group's measured value, and the barrier for holes is 0.88 eV above one group's measured value. This design may miss by another amount.", "quench_ps": 13.8, "partly_crystallised": false, "strongest_bragg_peak_of_the_cations": 0.21, "barriers_ev": {"electrons": 1.074, "holes": 4.004}, "r2scan_gap_at_one_k_point_ev": 2.33, "largest_force_left_ev_angstrom": 0.03, "structure_from_learned_potential": {"lattice_angstrom": [[9.228, 5.328, 0.0], [-9.228, 5.328, 0.0], [0.0, 0.0, 46.498]], "sites_fractional": [["Si", 0.9976, 0.5053, 0.5866], ["Si", 0.1755, 0.8412, 0.5913], ["Si", 0.0057, 0.0062, 0.5904], ["Si", 0.1702, 0.3329, 0.5872], ["Si", 0.3213, 0.6591, 0.59], ["Si", 0.3356, 0.1707, 0.5876], ["Si", 0.5032, 0.5029, 0.5893], ["Si", 0.6604, 0.8336, 0.5905], ["Si", 0.5067, 0.0066, 0.5892], ["Si", 0.668, 0.34, 0.5893], ["Si", 0.8333, 0.6694, 0.5894], ["Si", 0.8401, 0.1747, 0.5902], ["C", 0.1663, 0.6723, 0.5753], ["C", 0.3386, 0.0045, 0.5761], ["C", 0.1673, 0.1665, 0.5737], ["C", 0.3362, 0.5023, 0.576], ["C", 0.4939, 0.8316, 0.5769], ["C", 0.5015, 0.3367, 0.5751], ["C", 0.6676, 0.6717, 0.576], ["C", 0.8333, 0.0018, 0.578], ["C", 0.6725, 0.1738, 0.5764], ["C", 0.8316, 0.5037, 0.5745], ["C", 0.004, 0.8369, 0.5781], ["C", 0.004, 0.3383, 0.5754], ["Si", 0.1671, 0.6685, 0.535], ["Si", 0.334, 0.0003, 0.5353], ["Si", 0.1664, 0.1662, 0.5343], ["Si", 0.3343, 0.5007, 0.5352], ["Si", 0.4983, 0.8324, 0.5357], ["Si", 0.5003, 0.334, 0.5349], ["Si", 0.6667, 0.6677, 0.5354], ["Si", 0.8333, 0.0001, 0.5361], ["Si", 0.6679, 0.1682, 0.5355], ["Si", 0.8325, 0.5005, 0.5346], ["Si", 0.001, 0.834, 0.5361], ["Si", 0.0003, 0.3336, 0.5349], ["C", 0.1667, 0.5, 0.5218], ["C", 0.3333, 0.8333, 0.5218], ["C", 0.1667, 1.0, 0.5218], ["C", 0.3333, 0.3333, 0.5218], ["C", 0.5, 0.6667, 0.5218], ["C", 0.5, 0.1667, 0.5218], ["C", 0.6667, 0.5, 0.5218], ["C", 0.8333, 0.8333, 0.5218], ["C", 0.6667, 1.0, 0.5218], ["C", 0.8333, 0.3333, 0.5218], ["C", 0.0, 0.6667, 0.5218], ["C", 0.0, 0.1667, 0.5218], ["Si", 0.1667, 0.5, 0.4811], ["Si", 0.3333, 0.8333, 0.4811], ["Si", 0.1667, 1.0, 0.4811], ["Si", 0.3333, 0.3333, 0.4811], ["Si", 0.5, 0.6667, 0.4811], ["Si", 0.5, 0.1667, 0.4811], ["Si", 0.6667, 0.5, 0.4811], ["Si", 0.8333, 0.8333, 0.4811], ["Si", 0.6667, 1.0, 0.4811], ["Si", 0.8333, 0.3333, 0.4811], ["Si", 0.0, 0.6667, 0.4811], ["Si", 0.0, 0.1667, 0.4811], ["C", 0.1667, 0.6667, 0.4675], ["C", 0.3333, 0.0, 0.4675], ["C", 0.1667, 0.1667, 0.4675], ["C", 0.3333, 0.5, 0.4675], ["C", 0.5, 0.8333, 0.4675], ["C", 0.5, 0.3333, 0.4675], ["C", 0.6667, 0.6667, 0.4675], ["C", 0.8333, 0.0, 0.4675], ["C", 0.6667, 0.1667, 0.4675], ["C", 0.8333, 0.5, 0.4675], ["C", 0.0, 0.8333, 0.4675], ["C", 0.0, 0.3333, 0.4675], ["Si", 0.1667, 0.6667, 0.4269], ["Si", 0.3333, 0.0, 0.4269], ["Si", 0.1667, 0.1667, 0.4269], ["Si", 0.3333, 0.5, 0.4269], ["Si", 0.5, 0.8333, 0.4269], ["Si", 0.5, 0.3333, 0.4269], ["Si", 0.6667, 0.6667, 0.4269], ["Si", 0.8333, 0.0, 0.4269], ["Si", 0.6667, 0.1667, 0.4269], ["Si", 0.8333, 0.5, 0.4269], ["Si", 0.0, 0.8333, 0.4269], ["Si", 0.0, 0.3333, 0.4269], ["C", 1.0, 0.5, 0.4135], ["C", 0.1667, 0.8333, 0.4135], ["C", 0.0, 0.0, 0.4135], ["C", 0.1667, 0.3333, 0.4135], ["C", 0.3333, 0.6667, 0.4135], ["C", 0.3333, 0.1667, 0.4135], ["C", 0.5, 0.5, 0.4135], ["C", 0.6667, 0.8333, 0.4135], ["C", 0.5, 1.0, 0.4135], ["C", 0.6667, 0.3333, 0.4135], ["C", 0.8333, 0.6667, 0.4135], ["C", 0.8333, 0.1667, 0.4135], ["Si", 1.0, 0.5, 0.3728], ["Si", 0.1667, 0.8333, 0.3728], ["Si", 0.0, 0.0, 0.3728], ["Si", 0.1667, 0.3333, 0.3728], ["Si", 0.3333, 0.6667, 0.3728], ["Si", 0.3333, 0.1667, 0.3728], ["Si", 0.5, 0.5, 0.3728], ["Si", 0.6667, 0.8333, 0.3728], ["Si", 0.5, 1.0, 0.3728], ["Si", 0.6667, 0.3333, 0.3728], ["Si", 0.8333, 0.6667, 0.3728], ["Si", 0.8333, 0.1667, 0.3728], ["C", 0.1667, 0.6667, 0.3592], ["C", 0.3333, 0.0, 0.3592], ["C", 0.1667, 0.1667, 0.3592], ["C", 0.3333, 0.5, 0.3592], ["C", 0.5, 0.8333, 0.3592], ["C", 0.5, 0.3333, 0.3592], ["C", 0.6667, 0.6667, 0.3592], ["C", 0.8333, 0.0, 0.3592], ["C", 0.6667, 0.1667, 0.3592], ["C", 0.8333, 0.5, 0.3592], ["C", 0.0, 0.8333, 0.3592], ["C", 0.0, 0.3333, 0.3592], ["H", 0.1667, 0.6667, 0.3362], ["H", 0.3333, 0.0, 0.3362], ["H", 0.1667, 0.1667, 0.3362], ["H", 0.3333, 0.5, 0.3362], ["H", 0.5, 0.8333, 0.3362], ["H", 0.5, 0.3333, 0.3362], ["H", 0.6667, 0.6667, 0.3362], ["H", 0.8333, 0.0, 0.3362], ["H", 0.6667, 0.1667, 0.3362], ["H", 0.8333, 0.5, 0.3362], ["H", 0.0, 0.8333, 0.3362], ["H", 0.0, 0.3333, 0.3362], ["Si", 0.0037, 0.5019, 0.0016], ["Si", 0.1721, 0.8387, 0.9993], ["Si", 0.9991, 0.0022, 0.9994], ["Si", 0.1649, 0.3331, 0.0009], ["Si", 0.329, 0.6632, 0.0001], ["Si", 0.3314, 0.1699, 0.0001], ["Si", 0.5011, 0.5057, 0.9984], ["Si", 0.666, 0.8393, 0.9989], ["Si", 0.4936, 0.0013, 1.0], ["Si", 0.6645, 0.3344, 0.0017], ["Si", 0.8346, 0.6598, 0.9974], ["Si", 0.8298, 0.1717, 0.9996], ["C", 0.1679, 0.6702, 0.0141], ["C", 0.3317, 0.0045, 0.0143], ["C", 0.1646, 0.1669, 0.0142], ["C", 0.3332, 0.4999, 0.0134], ["C", 0.4964, 0.8327, 0.0127], ["C", 0.4981, 0.3373, 0.0132], ["C", 0.6703, 0.6704, 0.0114], ["C", 0.8329, 0.0039, 0.0127], ["C", 0.6625, 0.1661, 0.0138], ["C", 0.8347, 0.4993, 0.0141], ["C", 0.9987, 0.8321, 0.0111], ["C", 0.9994, 0.3335, 0.0141], ["Si", 0.1672, 0.6677, 0.0543], ["Si", 0.333, 0.0008, 0.0543], ["Si", 0.1662, 0.1665, 0.0543], ["Si", 0.3337, 0.5, 0.054], ["Si", 0.4992, 0.8331, 0.0537], ["Si", 0.4992, 0.3341, 0.054], ["Si", 0.6677, 0.6674, 0.0531], ["Si", 0.8333, 0.0007, 0.0536], ["Si", 0.6659, 0.1663, 0.0542], ["Si", 0.8337, 0.5003, 0.0543], ["Si", 0.9994, 0.8327, 0.0531], ["Si", 0.9997, 0.333, 0.0544], ["C", 0.1667, 0.5, 0.0676], ["C", 0.3333, 0.8333, 0.0676], ["C", 0.1667, 1.0, 0.0676], ["C", 0.3333, 0.3333, 0.0676], ["C", 0.5, 0.6667, 0.0676], ["C", 0.5, 0.1667, 0.0676], ["C", 0.6667, 0.5, 0.0676], ["C", 0.8333, 0.8333, 0.0676], ["C", 0.6667, 1.0, 0.0676], ["C", 0.8333, 0.3333, 0.0676], ["C", 0.0, 0.6667, 0.0676], ["C", 0.0, 0.1667, 0.0676], ["Si", 0.1667, 0.5, 0.1083], ["Si", 0.3333, 0.8333, 0.1083], ["Si", 0.1667, 1.0, 0.1083], ["Si", 0.3333, 0.3333, 0.1083], ["Si", 0.5, 0.6667, 0.1083], ["Si", 0.5, 0.1667, 0.1083], ["Si", 0.6667, 0.5, 0.1083], ["Si", 0.8333, 0.8333, 0.1083], ["Si", 0.6667, 1.0, 0.1083], ["Si", 0.8333, 0.3333, 0.1083], ["Si", 0.0, 0.6667, 0.1083], ["Si", 0.0, 0.1667, 0.1083], ["C", 0.1667, 0.6667, 0.1219], ["C", 0.3333, 0.0, 0.1219], ["C", 0.1667, 0.1667, 0.1219], ["C", 0.3333, 0.5, 0.1219], ["C", 0.5, 0.8333, 0.1219], ["C", 0.5, 0.3333, 0.1219], ["C", 0.6667, 0.6667, 0.1219], ["C", 0.8333, 0.0, 0.1219], ["C", 0.6667, 0.1667, 0.1219], ["C", 0.8333, 0.5, 0.1219], ["C", 0.0, 0.8333, 0.1219], ["C", 0.0, 0.3333, 0.1219], ["Si", 0.1667, 0.6667, 0.1625], ["Si", 0.3333, 0.0, 0.1625], ["Si", 0.1667, 0.1667, 0.1625], ["Si", 0.3333, 0.5, 0.1625], ["Si", 0.5, 0.8333, 0.1625], ["Si", 0.5, 0.3333, 0.1625], ["Si", 0.6667, 0.6667, 0.1625], ["Si", 0.8333, 0.0, 0.1625], ["Si", 0.6667, 0.1667, 0.1625], ["Si", 0.8333, 0.5, 0.1625], ["Si", 0.0, 0.8333, 0.1625], ["Si", 0.0, 0.3333, 0.1625], ["C", 1.0, 0.5, 0.1759], ["C", 0.1667, 0.8333, 0.1759], ["C", 0.0, 0.0, 0.1759], ["C", 0.1667, 0.3333, 0.1759], ["C", 0.3333, 0.6667, 0.1759], ["C", 0.3333, 0.1667, 0.1759], ["C", 0.5, 0.5, 0.1759], ["C", 0.6667, 0.8333, 0.1759], ["C", 0.5, 1.0, 0.1759], ["C", 0.6667, 0.3333, 0.1759], ["C", 0.8333, 0.6667, 0.1759], ["C", 0.8333, 0.1667, 0.1759], ["Si", 1.0, 0.5, 0.2166], ["Si", 0.1667, 0.8333, 0.2166], ["Si", 0.0, 0.0, 0.2166], ["Si", 0.1667, 0.3333, 0.2166], ["Si", 0.3333, 0.6667, 0.2166], ["Si", 0.3333, 0.1667, 0.2166], ["Si", 0.5, 0.5, 0.2166], ["Si", 0.6667, 0.8333, 0.2166], ["Si", 0.5, 1.0, 0.2166], ["Si", 0.6667, 0.3333, 0.2166], ["Si", 0.8333, 0.6667, 0.2166], ["Si", 0.8333, 0.1667, 0.2166], ["C", 0.1667, 0.6667, 0.2302], ["C", 0.3333, 0.0, 0.2302], ["C", 0.1667, 0.1667, 0.2302], ["C", 0.3333, 0.5, 0.2302], ["C", 0.5, 0.8333, 0.2302], ["C", 0.5, 0.3333, 0.2302], ["C", 0.6667, 0.6667, 0.2302], ["C", 0.8333, 0.0, 0.2302], ["C", 0.6667, 0.1667, 0.2302], ["C", 0.8333, 0.5, 0.2302], ["C", 0.0, 0.8333, 0.2302], ["C", 0.0, 0.3333, 0.2302], ["H", 0.1667, 0.6667, 0.2532], ["H", 0.3333, 0.0, 0.2532], ["H", 0.1667, 0.1667, 0.2532], ["H", 0.3333, 0.5, 0.2532], ["H", 0.5, 0.8333, 0.2532], ["H", 0.5, 0.3333, 0.2532], ["H", 0.6667, 0.6667, 0.2532], ["H", 0.8333, 0.0, 0.2532], ["H", 0.6667, 0.1667, 0.2532], ["H", 0.8333, 0.5, 0.2532], ["H", 0.0, 0.8333, 0.2532], ["H", 0.0, 0.3333, 0.2532], ["O", 0.67, 0.518, 0.6725], ["O", 0.1072, 0.934, 0.7319], ["O", 0.1882, 0.7137, 0.9217], ["O", 0.2188, 0.2133, 0.6697], ["O", 0.3332, 0.4553, 0.7084], ["O", 0.859, 0.7335, 0.7156], ["O", 0.6062, 0.3483, 0.8273], ["O", 0.8253, 0.1903, 0.965], ["O", 0.128, 0.4675, 0.9087], ["Si", 0.5377, 0.551, 0.9289], ["Ge", 0.1577, 0.5588, 0.9424], ["O", 0.0391, 0.0344, 0.6253], ["O", 0.3803, 0.4504, 0.9134], ["O", 0.6075, 0.7198, 0.918], ["O", 0.8625, 0.388, 0.7744], ["Ge", 0.1636, 0.1735, 0.9497], ["O", 0.3184, 0.177, 0.9646], ["Ge", 0.4987, 0.4237, 0.8316], ["Si", 0.1226, 0.555, 0.6439], ["O", 0.4805, 0.0072, 0.9655], ["O", 0.9917, 0.5144, 0.6213], ["O", 0.66, 0.8755, 0.7926], ["Ge", 0.16, 0.6181, 0.8854], ["Si", 0.2618, 0.0059, 0.7167], ["Ge", 0.7739, 0.2072, 0.786], ["O", 0.146, 0.6119, 0.7936], ["O", 0.6685, 0.3665, 0.6242], ["O", 0.665, 0.9616, 0.6773], ["O", 0.7369, 0.0352, 0.9185], ["Si", 0.2417, 0.8371, 0.6599], ["O", 0.4128, 0.252, 0.8783], ["Ge", 0.2845, 0.3017, 0.8894], ["O", 0.6025, 0.179, 0.7141], ["O", 0.8243, 0.4545, 0.7133], ["Si", 0.5384, 0.0545, 0.739], ["O", 0.6022, 0.1254, 0.77], ["O", 0.1544, 0.1718, 0.9127], ["O", 0.0703, 0.4054, 0.6604], ["Si", 0.187, 0.1811, 0.6367], ["O", 0.5566, 0.1227, 0.8631], ["O", 0.3508, 0.7261, 0.8767], ["O", 0.8771, 0.1264, 0.779], ["Ge", 0.966, 0.5652, 0.7863], ["O", 0.3235, 0.1732, 0.6226], ["O", 0.5066, 0.5234, 0.9634], ["Si", 0.1779, 0.253, 0.8227], ["O", 0.4343, 0.6001, 0.7626], ["O", 0.628, 0.7931, 0.8545], ["O", 0.1622, 0.3268, 0.9651], ["Si", 0.732, 0.7397, 0.8396], ["O", 0.5245, 0.5043, 0.6245], ["Ge", 0.4469, 0.6675, 0.8579], ["O", 0.5952, 0.4916, 0.732], ["O", 0.3141, 0.6435, 0.9647], ["Si", 0.6696, 0.5089, 0.6382], ["O", 0.8928, 0.8694, 0.7675], ["Si", 0.7683, 0.2887, 0.7051], ["O", 0.274, 0.6211, 0.6245], ["Ge", 0.8847, 0.5736, 0.8551], ["O", 0.2404, 0.9478, 0.6833], ["O", 0.8117, 0.6512, 0.6244], ["O", 0.4412, 0.4971, 0.8601], ["O", 0.0766, 0.1012, 0.8076], ["Si", 0.9148, 0.2567, 0.6568], ["O", 0.0154, 0.5025, 0.9666], ["Si", 0.1898, 0.5354, 0.8181], ["O", 0.3104, 0.9891, 0.9097], ["O", 0.3897, 0.831, 0.6641], ["O", 0.6651, 0.86, 0.9644], ["O", 0.9784, 0.6791, 0.759], ["Ge", 0.7405, 0.5544, 0.7076], ["O", 0.3783, 0.6454, 0.8192], ["Ge", 0.2495, 0.2687, 0.7051], ["O", 0.6344, 0.8265, 0.6258], ["O", 0.6512, 0.4952, 0.921], ["O", 0.833, 0.6229, 0.9624], ["O", 0.9016, 0.6025, 0.8177], ["O", 0.5324, 0.0234, 0.624], ["O", 0.3388, 0.1817, 0.7173], ["O", 0.5748, 0.9279, 0.7322], ["Ge", 0.7451, 0.1977, 0.9326], ["O", 0.5816, 0.7173, 0.7061], ["Ge", 0.5565, 0.9073, 0.6473], ["O", 0.1924, 0.8483, 0.9646], ["Ge", 0.8929, 0.9833, 0.7947], ["O", 0.6117, 0.6101, 0.8141], ["O", 0.8677, 0.2371, 0.7221], ["Ge", 0.3366, 0.8936, 0.9388], ["O", 0.8278, 0.9695, 0.7182], ["Si", 0.7545, 0.4693, 0.9432], ["O", 0.7989, 0.3905, 0.8649], ["O", 0.9438, 0.148, 0.676], ["Ge", 0.5301, 0.7015, 0.792], ["Ge", 0.4619, 0.1301, 0.8935], ["O", 0.8666, 0.8734, 0.8257], ["O", 0.1757, 0.2628, 0.858], ["Si", 0.9342, 0.1381, 0.7109], ["Si", 0.958, 0.8058, 0.7445], ["O", 0.1786, 0.3158, 0.6217], ["O", 0.7882, 0.2789, 0.6708], ["O", 0.8579, 0.1891, 0.6251], ["O", 0.8366, 0.3946, 0.9259], ["O", 0.0119, 0.0204, 0.9641], ["O", 0.0329, 0.6742, 0.8768], ["O", 0.1222, 0.6693, 0.6666], ["O", 0.091, 0.1985, 0.7248], ["O", 0.2031, 0.8585, 0.6265], ["O", 0.4646, 0.8502, 0.9247], ["O", 0.1319, 0.528, 0.8499], ["Si", 0.6209, 0.8713, 0.9314], ["Si", 0.66, 0.8908, 0.7085], ["O", 0.7484, 0.2039, 0.8229], ["O", 0.6623, 0.3435, 0.967], ["O", 0.5823, 0.1841, 0.9216], ["O", 0.3467, 0.3123, 0.812], ["Si", 0.6744, 0.2626, 0.8452], ["Ge", 0.4853, 0.5682, 0.7284], ["O", 0.1448, 0.3742, 0.8086], ["O", 0.3647, 0.9714, 0.7364], ["O", 0.7626, 0.639, 0.8607]]}, "structure_after_r2scan": {"lattice_angstrom": [[9.228, 5.328, 0.0], [-9.228, 5.328, 0.0], [0.0, 0.0, 46.498]], "sites_fractional": [["Si", 0.9965, 0.5009, 0.5868], ["Si", 0.1733, 0.8367, 0.5914], ["Si", 0.0045, 0.0025, 0.5903], ["Si", 0.1697, 0.3295, 0.5876], ["Si", 0.3202, 0.6549, 0.5902], ["Si", 0.3354, 0.1673, 0.5876], ["Si", 0.5028, 0.4994, 0.5895], ["Si", 0.6591, 0.8295, 0.5903], ["Si", 0.5059, 0.0031, 0.5893], ["Si", 0.6673, 0.3358, 0.5889], ["Si", 0.8324, 0.6657, 0.5895], ["Si", 0.839, 0.1703, 0.5898], ["C", 0.1651, 0.6686, 0.5755], ["C", 0.3374, 0.0008, 0.5763], ["C", 0.1669, 0.1639, 0.5738], ["C", 0.3357, 0.4991, 0.5762], ["C", 0.4927, 0.8284, 0.5769], ["C", 0.5007, 0.3334, 0.575], ["C", 0.6671, 0.6685, 0.576], ["C", 0.8323, 0.9981, 0.5778], ["C", 0.6715, 0.1701, 0.5763], ["C", 0.8315, 0.5007, 0.5746], ["C", 0.0027, 0.8335, 0.5782], ["C", 0.0035, 0.3349, 0.5755], ["Si", 0.1669, 0.668, 0.5351], ["Si", 0.3339, 0.9996, 0.5354], ["Si", 0.1664, 0.1659, 0.5344], ["Si", 0.3343, 0.5002, 0.5353], ["Si", 0.4978, 0.8317, 0.5357], ["Si", 0.5001, 0.3334, 0.5349], ["Si", 0.6666, 0.6672, 0.5354], ["Si", 0.8332, 0.9993, 0.536], ["Si", 0.6677, 0.1677, 0.5354], ["Si", 0.8326, 0.5001, 0.5347], ["Si", 0.0007, 0.8332, 0.5361], ["Si", 0.0004, 0.3331, 0.535], ["C", 0.1667, 0.5, 0.5218], ["C", 0.3333, 0.8333, 0.5218], ["C", 0.1667, 1.0, 0.5218], ["C", 0.3333, 0.3333, 0.5218], ["C", 0.5, 0.6667, 0.5218], ["C", 0.5, 0.1667, 0.5218], ["C", 0.6667, 0.5, 0.5218], ["C", 0.8333, 0.8333, 0.5218], ["C", 0.6667, 1.0, 0.5218], ["C", 0.8333, 0.3333, 0.5218], ["C", 0.0, 0.6667, 0.5218], ["C", 0.0, 0.1667, 0.5218], ["Si", 0.1667, 0.5, 0.4811], ["Si", 0.3333, 0.8333, 0.4811], ["Si", 0.1667, 1.0, 0.4811], ["Si", 0.3333, 0.3333, 0.4811], ["Si", 0.5, 0.6667, 0.4811], ["Si", 0.5, 0.1667, 0.4811], ["Si", 0.6667, 0.5, 0.4811], ["Si", 0.8333, 0.8333, 0.4811], ["Si", 0.6667, 1.0, 0.4811], ["Si", 0.8333, 0.3333, 0.4811], ["Si", 0.0, 0.6667, 0.4811], ["Si", 0.0, 0.1667, 0.4811], ["C", 0.1667, 0.6667, 0.4675], ["C", 0.3333, 0.0, 0.4675], ["C", 0.1667, 0.1667, 0.4675], ["C", 0.3333, 0.5, 0.4675], ["C", 0.5, 0.8333, 0.4675], ["C", 0.5, 0.3333, 0.4675], ["C", 0.6667, 0.6667, 0.4675], ["C", 0.8333, 0.0, 0.4675], ["C", 0.6667, 0.1667, 0.4675], ["C", 0.8333, 0.5, 0.4675], ["C", 0.0, 0.8333, 0.4675], ["C", 0.0, 0.3333, 0.4675], ["Si", 0.1667, 0.6667, 0.4269], ["Si", 0.3333, 0.0, 0.4269], ["Si", 0.1667, 0.1667, 0.4269], ["Si", 0.3333, 0.5, 0.4269], ["Si", 0.5, 0.8333, 0.4269], ["Si", 0.5, 0.3333, 0.4269], ["Si", 0.6667, 0.6667, 0.4269], ["Si", 0.8333, 0.0, 0.4269], ["Si", 0.6667, 0.1667, 0.4269], ["Si", 0.8333, 0.5, 0.4269], ["Si", 0.0, 0.8333, 0.4269], ["Si", 0.0, 0.3333, 0.4269], ["C", 1.0, 0.5, 0.4135], ["C", 0.1667, 0.8333, 0.4135], ["C", 0.0, 0.0, 0.4135], ["C", 0.1667, 0.3333, 0.4135], ["C", 0.3333, 0.6667, 0.4135], ["C", 0.3333, 0.1667, 0.4135], ["C", 0.5, 0.5, 0.4135], ["C", 0.6667, 0.8333, 0.4135], ["C", 0.5, 1.0, 0.4135], ["C", 0.6667, 0.3333, 0.4135], ["C", 0.8333, 0.6667, 0.4135], ["C", 0.8333, 0.1667, 0.4135], ["Si", 1.0, 0.5, 0.3728], ["Si", 0.1667, 0.8333, 0.3728], ["Si", 0.0, 0.0, 0.3728], ["Si", 0.1667, 0.3333, 0.3728], ["Si", 0.3333, 0.6667, 0.3728], ["Si", 0.3333, 0.1667, 0.3728], ["Si", 0.5, 0.5, 0.3728], ["Si", 0.6667, 0.8333, 0.3728], ["Si", 0.5, 1.0, 0.3728], ["Si", 0.6667, 0.3333, 0.3728], ["Si", 0.8333, 0.6667, 0.3728], ["Si", 0.8333, 0.1667, 0.3728], ["C", 0.1667, 0.6667, 0.3592], ["C", 0.3333, 0.0, 0.3592], ["C", 0.1667, 0.1667, 0.3592], ["C", 0.3333, 0.5, 0.3592], ["C", 0.5, 0.8333, 0.3592], ["C", 0.5, 0.3333, 0.3592], ["C", 0.6667, 0.6667, 0.3592], ["C", 0.8333, 0.0, 0.3592], ["C", 0.6667, 0.1667, 0.3592], ["C", 0.8333, 0.5, 0.3592], ["C", 0.0, 0.8333, 0.3592], ["C", 0.0, 0.3333, 0.3592], ["H", 0.1667, 0.6667, 0.3362], ["H", 0.3333, 0.0, 0.3362], ["H", 0.1667, 0.1667, 0.3362], ["H", 0.3333, 0.5, 0.3362], ["H", 0.5, 0.8333, 0.3362], ["H", 0.5, 0.3333, 0.3362], ["H", 0.6667, 0.6667, 0.3362], ["H", 0.8333, 0.0, 0.3362], ["H", 0.6667, 0.1667, 0.3362], ["H", 0.8333, 0.5, 0.3362], ["H", 0.0, 0.8333, 0.3362], ["H", 0.0, 0.3333, 0.3362], ["Si", 0.0032, 0.4998, 0.0019], ["Si", 0.1709, 0.8354, 0.9993], ["Si", 0.9985, 0.0003, 0.9998], ["Si", 0.1648, 0.3317, 0.0014], ["Si", 0.3293, 0.6618, 0.0007], ["Si", 0.3319, 0.1679, 0.0007], ["Si", 0.5009, 0.5034, 0.999], ["Si", 0.6652, 0.8372, 0.9992], ["Si", 0.4932, 0.9989, 0.9999], ["Si", 0.6645, 0.3323, 0.0018], ["Si", 0.8342, 0.658, 0.9978], ["Si", 0.8294, 0.1694, 0.9999], ["C", 0.1674, 0.6682, 0.0143], ["C", 0.3313, 0.0019, 0.0142], ["C", 0.1646, 0.1655, 0.0143], ["C", 0.3332, 0.4983, 0.0136], ["C", 0.4965, 0.8314, 0.0129], ["C", 0.4987, 0.3357, 0.0133], ["C", 0.67, 0.6691, 0.0115], ["C", 0.8323, 0.0019, 0.0127], ["C", 0.662, 0.1641, 0.0137], ["C", 0.8343, 0.4974, 0.0142], ["C", 0.9985, 0.8305, 0.0111], ["C", 0.999, 0.3316, 0.0142], ["Si", 0.1671, 0.6674, 0.0544], ["Si", 0.3328, 0.0003, 0.0543], ["Si", 0.1662, 0.1663, 0.0545], ["Si", 0.3336, 0.4996, 0.0542], ["Si", 0.4991, 0.8328, 0.0538], ["Si", 0.4993, 0.3338, 0.0541], ["Si", 0.6677, 0.6672, 0.0532], ["Si", 0.8332, 0.0004, 0.0537], ["Si", 0.6656, 0.1657, 0.0542], ["Si", 0.8337, 0.4999, 0.0544], ["Si", 0.9994, 0.8323, 0.0532], ["Si", 0.9996, 0.3325, 0.0545], ["C", 0.1667, 0.5, 0.0676], ["C", 0.3333, 0.8333, 0.0676], ["C", 0.1667, 1.0, 0.0676], ["C", 0.3333, 0.3333, 0.0676], ["C", 0.5, 0.6667, 0.0676], ["C", 0.5, 0.1667, 0.0676], ["C", 0.6667, 0.5, 0.0676], ["C", 0.8333, 0.8333, 0.0676], ["C", 0.6667, 1.0, 0.0676], ["C", 0.8333, 0.3333, 0.0676], ["C", 0.0, 0.6667, 0.0676], ["C", 0.0, 0.1667, 0.0676], ["Si", 0.1667, 0.5, 0.1083], ["Si", 0.3333, 0.8333, 0.1083], ["Si", 0.1667, 1.0, 0.1083], ["Si", 0.3333, 0.3333, 0.1083], ["Si", 0.5, 0.6667, 0.1083], ["Si", 0.5, 0.1667, 0.1083], ["Si", 0.6667, 0.5, 0.1083], ["Si", 0.8333, 0.8333, 0.1083], ["Si", 0.6667, 1.0, 0.1083], ["Si", 0.8333, 0.3333, 0.1083], ["Si", 0.0, 0.6667, 0.1083], ["Si", 0.0, 0.1667, 0.1083], ["C", 0.1667, 0.6667, 0.1219], ["C", 0.3333, 0.0, 0.1219], ["C", 0.1667, 0.1667, 0.1219], ["C", 0.3333, 0.5, 0.1219], ["C", 0.5, 0.8333, 0.1219], ["C", 0.5, 0.3333, 0.1219], ["C", 0.6667, 0.6667, 0.1219], ["C", 0.8333, 0.0, 0.1219], ["C", 0.6667, 0.1667, 0.1219], ["C", 0.8333, 0.5, 0.1219], ["C", 0.0, 0.8333, 0.1219], ["C", 0.0, 0.3333, 0.1219], ["Si", 0.1667, 0.6667, 0.1625], ["Si", 0.3333, 0.0, 0.1625], ["Si", 0.1667, 0.1667, 0.1625], ["Si", 0.3333, 0.5, 0.1625], ["Si", 0.5, 0.8333, 0.1625], ["Si", 0.5, 0.3333, 0.1625], ["Si", 0.6667, 0.6667, 0.1625], ["Si", 0.8333, 0.0, 0.1625], ["Si", 0.6667, 0.1667, 0.1625], ["Si", 0.8333, 0.5, 0.1625], ["Si", 0.0, 0.8333, 0.1625], ["Si", 0.0, 0.3333, 0.1625], ["C", 1.0, 0.5, 0.1759], ["C", 0.1667, 0.8333, 0.1759], ["C", 0.0, 0.0, 0.1759], ["C", 0.1667, 0.3333, 0.1759], ["C", 0.3333, 0.6667, 0.1759], ["C", 0.3333, 0.1667, 0.1759], ["C", 0.5, 0.5, 0.1759], ["C", 0.6667, 0.8333, 0.1759], ["C", 0.5, 1.0, 0.1759], ["C", 0.6667, 0.3333, 0.1759], ["C", 0.8333, 0.6667, 0.1759], ["C", 0.8333, 0.1667, 0.1759], ["Si", 1.0, 0.5, 0.2166], ["Si", 0.1667, 0.8333, 0.2166], ["Si", 0.0, 0.0, 0.2166], ["Si", 0.1667, 0.3333, 0.2166], ["Si", 0.3333, 0.6667, 0.2166], ["Si", 0.3333, 0.1667, 0.2166], ["Si", 0.5, 0.5, 0.2166], ["Si", 0.6667, 0.8333, 0.2166], ["Si", 0.5, 1.0, 0.2166], ["Si", 0.6667, 0.3333, 0.2166], ["Si", 0.8333, 0.6667, 0.2166], ["Si", 0.8333, 0.1667, 0.2166], ["C", 0.1667, 0.6667, 0.2302], ["C", 0.3333, 0.0, 0.2302], ["C", 0.1667, 0.1667, 0.2302], ["C", 0.3333, 0.5, 0.2302], ["C", 0.5, 0.8333, 0.2302], ["C", 0.5, 0.3333, 0.2302], ["C", 0.6667, 0.6667, 0.2302], ["C", 0.8333, 0.0, 0.2302], ["C", 0.6667, 0.1667, 0.2302], ["C", 0.8333, 0.5, 0.2302], ["C", 0.0, 0.8333, 0.2302], ["C", 0.0, 0.3333, 0.2302], ["H", 0.1667, 0.6667, 0.2532], ["H", 0.3333, 0.0, 0.2532], ["H", 0.1667, 0.1667, 0.2532], ["H", 0.3333, 0.5, 0.2532], ["H", 0.5, 0.8333, 0.2532], ["H", 0.5, 0.3333, 0.2532], ["H", 0.6667, 0.6667, 0.2532], ["H", 0.8333, 0.0, 0.2532], ["H", 0.6667, 0.1667, 0.2532], ["H", 0.8333, 0.5, 0.2532], ["H", 0.0, 0.8333, 0.2532], ["H", 0.0, 0.3333, 0.2532], ["O", 0.6694, 0.5006, 0.6723], ["O", 0.1013, 0.9034, 0.7353], ["O", 0.1893, 0.6972, 0.9213], ["O", 0.218, 0.1987, 0.6699], ["O", 0.3227, 0.4269, 0.7107], ["O", 0.8603, 0.7019, 0.716], ["O", 0.5999, 0.3066, 0.8285], ["O", 0.8248, 0.1873, 0.9652], ["O", 0.131, 0.4483, 0.9104], ["Si", 0.5397, 0.5455, 0.9296], ["Ge", 0.1585, 0.5455, 0.9433], ["O", 0.0383, 0.0289, 0.6252], ["O", 0.3848, 0.4397, 0.9137], ["O", 0.6068, 0.7137, 0.919], ["O", 0.859, 0.3466, 0.7748], ["Ge", 0.1655, 0.1711, 0.9506], ["O", 0.3193, 0.1744, 0.9653], ["Ge", 0.4654, 0.339, 0.8398], ["Si", 0.1191, 0.5424, 0.644], ["O", 0.478, 1.0, 0.9652], ["O", 0.9893, 0.5053, 0.6215], ["O", 0.653, 0.835, 0.7951], ["Ge", 0.1619, 0.5934, 0.8857], ["Si", 0.2505, 0.9775, 0.7181], ["Ge", 0.7645, 0.1639, 0.7849], ["O", 0.1401, 0.5712, 0.7939], ["O", 0.6678, 0.3587, 0.6239], ["O", 0.6566, 0.9371, 0.6774], ["O", 0.7379, 0.0316, 0.9187], ["Si", 0.2335, 0.8245, 0.66], ["O", 0.4102, 0.2359, 0.8766], ["Ge", 0.2793, 0.2942, 0.8895], ["O", 0.59, 0.1449, 0.7135], ["O", 0.8123, 0.4199, 0.7145], ["Si", 0.5289, 0.0207, 0.7384], ["O", 0.5925, 0.092, 0.7694], ["O", 0.1613, 0.1631, 0.9139], ["O", 0.0632, 0.3924, 0.6609], ["Si", 0.1864, 0.1739, 0.6366], ["O", 0.5423, 0.0832, 0.863], ["O", 0.3528, 0.6999, 0.8773], ["O", 0.861, 0.0775, 0.7778], ["Ge", 0.9603, 0.5239, 0.7865], ["O", 0.3237, 0.1686, 0.6226], ["O", 0.5059, 0.5185, 0.9639], ["Si", 0.1567, 0.2066, 0.8254], ["O", 0.4358, 0.5693, 0.7633], ["O", 0.6249, 0.7429, 0.8564], ["O", 0.1631, 0.3258, 0.9653], ["Si", 0.7191, 0.6802, 0.8399], ["O", 0.5245, 0.4984, 0.6247], ["Ge", 0.4409, 0.6339, 0.8577], ["O", 0.5909, 0.4633, 0.7316], ["O", 0.3154, 0.6432, 0.9651], ["Si", 0.6688, 0.5004, 0.6379], ["O", 0.8735, 0.8245, 0.7677], ["Si", 0.7563, 0.2555, 0.7052], ["O", 0.2714, 0.613, 0.6248], ["Ge", 0.8765, 0.5239, 0.8556], ["O", 0.2231, 0.9263, 0.6844], ["O", 0.8102, 0.6446, 0.6246], ["O", 0.4118, 0.4529, 0.8598], ["O", 0.0405, 0.0571, 0.8118], ["Si", 0.9112, 0.2409, 0.6566], ["O", 0.0159, 0.4992, 0.9668], ["Si", 0.1899, 0.5006, 0.8184], ["O", 0.3063, 0.9777, 0.9103], ["O", 0.3864, 0.8287, 0.6644], ["O", 0.6632, 0.8576, 0.9646], ["O", 0.9711, 0.642, 0.7604], ["Ge", 0.7364, 0.5259, 0.7073], ["O", 0.3764, 0.6161, 0.8195], ["Ge", 0.241, 0.2415, 0.7058], ["O", 0.6296, 0.8171, 0.6255], ["O", 0.6541, 0.492, 0.9216], ["O", 0.834, 0.6197, 0.9629], ["O", 0.8947, 0.5531, 0.8185], ["O", 0.5328, 0.0176, 0.6242], ["O", 0.3268, 0.1533, 0.7193], ["O", 0.57, 0.8967, 0.7323], ["Ge", 0.7456, 0.194, 0.9326], ["O", 0.5751, 0.6874, 0.7057], ["Ge", 0.5512, 0.8968, 0.6469], ["O", 0.1891, 0.8396, 0.9645], ["Ge", 0.8653, 0.93, 0.796], ["O", 0.5956, 0.5589, 0.8158], ["O", 0.8523, 0.1997, 0.7221], ["Ge", 0.3325, 0.8796, 0.9393], ["O", 0.8223, 0.9375, 0.7164], ["Si", 0.7581, 0.4669, 0.9436], ["O", 0.7976, 0.3396, 0.8645], ["O", 0.9403, 0.1301, 0.6752], ["Ge", 0.5303, 0.6558, 0.7939], ["Ge", 0.4594, 0.1074, 0.8932], ["O", 0.8533, 0.8109, 0.8251], ["O", 0.1535, 0.2251, 0.8605], ["Si", 0.9248, 0.1077, 0.7099], ["Si", 0.9507, 0.7692, 0.7458], ["O", 0.1791, 0.3105, 0.6223], ["O", 0.7794, 0.2531, 0.6709], ["O", 0.857, 0.1794, 0.6247], ["O", 0.8382, 0.3908, 0.926], ["O", 0.0118, 0.0195, 0.9645], ["O", 0.0246, 0.6336, 0.8767], ["O", 0.1199, 0.6558, 0.667], ["O", 0.0798, 0.1678, 0.7245], ["O", 0.1969, 0.8491, 0.6268], ["O", 0.4667, 0.8489, 0.9237], ["O", 0.1376, 0.4967, 0.8508], ["Si", 0.6212, 0.867, 0.9315], ["Si", 0.6531, 0.8613, 0.7077], ["O", 0.7333, 0.1517, 0.822], ["O", 0.6638, 0.3395, 0.9669], ["O", 0.5859, 0.1846, 0.9198], ["O", 0.3212, 0.237, 0.8175], ["Si", 0.6685, 0.2165, 0.8447], ["Ge", 0.4815, 0.5402, 0.7286], ["O", 0.1515, 0.3408, 0.8094], ["O", 0.3555, 0.9384, 0.736], ["O", 0.7484, 0.5802, 0.8617]]}, "definitions": "The barrier for holes is the channel's valence edge less the insulator's, and that for electrons is the insulator's conduction edge less the channel's. By our own rule, the glass's valence edge passes over one filled level for every 20 anions, which in oxides usually puts it 0.2 to 0.7 eV under the highest, and with nitrogen can put it further. Its conduction edge passes over up to as many empty levels that are spread over fewer than ten atoms.", "run_times": ["r²SCAN and HSE06 on the channel's crystal (8 atoms): 8 s on 16 vCPUs (Intel Xeon).", "melt, quench and vibrations of the glass with PET-MAD, 6 runs (114 atoms): 1,034 to 2,218 s each on 4 vCPUs (AMD EPYC, Intel Xeon).", "r²SCAN relaxation of the glass in the DFT code, 6 runs (114 atoms): 96 to 491 s each on 16 vCPUs (AMD EPYC).", "levels of the glass in the DFT code, once with HSE06 and twice with dielectric-dependent PBE0, 6 runs (114 atoms): 272 to 315 s each on 16 vCPUs (AMD EPYC).", "melt and quench of the insulator on the channel with PET-MAD, 10 runs (288 atoms): 1,221 to 1,894 s each on 16 vCPUs (AMD EPYC, Intel Xeon).", "r²SCAN relaxation of the stack in the DFT code, 10 runs (384 atoms): 221 to 1,138 s each on 16 vCPUs (AMD EPYC, Intel Xeon)."]}